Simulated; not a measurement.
{"formula": "Sr2InTaO6", "space_group": "P2_1/c", "property": "Seebeck coefficient against doping and temperature", "of": {"carriers": "holes"}, "method": {"name": "Boltzmann equation at a constant relaxation time, on HSE06's bands with spin–orbit coupling, as our own script fitted them to its levels and r²SCAN's", "program": "The DFT code and BoltzTraP2 26.3.1", "known_error": "In our only tests with gaps over 1 eV in r²SCAN, on three oxides and TiCoSb, whose gaps reach 2.2 eV, it fell short of all 14 measured coefficients, typically by a third. Our checks add no k-points between the lines that a note describes, so a value can occasionally be off by several times what they show, above all where many bands cross near an edge, as in a supercell."}, "notes": ["Each mass is that of one parabolic band with as many holes and the same conductivity or Seebeck coefficient.", "The values without an axis are for grains of all orientations side by side. In so low a symmetry the axes are the conductivity's principal ones, which are found anew at each doping and temperature.", "While one sign of carrier conducts, the coefficient depends on how the relaxation time changes with energy, and not on its length. The second set of values has scattering in proportion to the density of states, which in doped crystals missed measurements by more, nearly always falling short, and sometimes had the wrong sign.", "Doping only moves the Fermi level in the static crystal's bands, which is crude at 10²¹ per cm³. Phonon drag and polarons are left out, and whether the crystal can be so doped or so heated isn't calculated.", "The remaining notes are on the crystal's structure and ground state.", "In a wide-gap oxide of Ti, V, Nb, Ta, Mo or W, the gap in r²SCAN is typically 0 to 15% below the measured edge of absorption, by our tests."], "caution": "Some of these results are doubtful; see the notes after them.", "values": {"net_doping_per_cm3": [1e+18, 1e+19, 1e+20, 1e+21], "seebeck_coefficient_microvolt_per_K": {"300 K": [749, 551, 356, 174], "600 K": [831, 633, 435, 239], "900 K": [877, 679, 480, 284]}, "seebeck_coefficient_with_scattering_by_density_of_states_microvolt_per_K": {"300 K": [583, 386, 197, 65], "600 K": [734, 536, 339, 157], "900 K": [809, 610, 413, 222]}, "seebeck_coefficient_by_axis_microvolt_per_K": {"best conducting": {"300 K": [738, 540, 359, 171], "600 K": [826, 627, 429, 232], "900 K": [879, 681, 483, 288]}, "second": {"300 K": [753, 555, 346, 166], "600 K": [829, 630, 432, 238], "900 K": [874, 676, 480, 286]}, "third": {"300 K": [757, 559, 365, 185], "600 K": [840, 642, 444, 248], "900 K": [878, 679, 478, 276]}}, "conductivity_over_relaxation_time_1e18_per_ohm_m_s": {"300 K": [0.011, 0.1, 1.0, 8.9], "600 K": [0.0062, 0.062, 0.61, 5.7], "900 K": [0.0044, 0.044, 0.44, 4.2]}, "conductivity_over_relaxation_time_by_axis_1e18_per_ohm_m_s": {"best conducting": {"300 K": [0.011, 0.11, 1.1, 9.6], "600 K": [0.0064, 0.064, 0.63, 5.8], "900 K": [0.0044, 0.044, 0.44, 4.2]}, "second": {"300 K": [0.011, 0.11, 1.1, 9.0], "600 K": [0.0062, 0.062, 0.61, 5.7], "900 K": [0.0044, 0.044, 0.44, 4.2]}, "third": {"300 K": [0.0094, 0.093, 0.92, 8.1], "600 K": [0.0059, 0.059, 0.59, 5.6], "900 K": [0.0044, 0.044, 0.44, 4.2]}}, "fermi_level_below_the_valence_band_top_eV": {"300 K": [-0.14, -0.08, -0.02, 0.05], "600 K": [-0.38, -0.26, -0.14, -0.01], "900 K": [-0.63, -0.45, -0.27, -0.09]}, "conductivity_mass_in_electron_masses": {"300 K": [2.7, 2.7, 2.7, 3.2], "600 K": [4.6, 4.6, 4.6, 5.0], "900 K": [6.4, 6.4, 6.4, 6.7]}, "seebeck_mass_in_electron_masses": {"300 K": [7.2, 7.3, 7.4, 7.6], "600 K": [6.8, 6.8, 6.8, 6.7], "900 K": [6.5, 6.5, 6.5, 6.4]}, "highest_power_factor_over_relaxation_time_1e10_W_per_m_K2_s": {"300 K": 27, "600 K": 33, "900 K": 34}, "doping_at_that_power_factor_per_cm3": {"300 K": 1e+21, "600 K": 1e+21, "900 K": 1e+21}, "seebeck_coefficient_at_that_power_factor_microvolt_per_K": {"300 K": 174, "600 K": 239, "900 K": 284}, "gap_of_these_bands_eV": 5.81}, "structure": {"cell": {"a": 5.735, "b": 5.766, "c": 9.933, "beta": 125.19}, "sites": [["Sr", "4e", 0.2555, 0.0292, 0.7496], ["In", "2a", 0, 0, 0], ["Ta", "2d", 0.5, 0, 0.5], ["O", "4e", 0.1913, 0.0158, 0.2606], ["O", "4e", 0.2623, 0.7064, 0.0352], ["O", "4e", 0.3327, 0.2264, 0.0375]], "relaxed_in": "r²SCAN", "starting_structure": "a measured one from the Crystallography Open Database"}, "ground_state": {"method": "r²SCAN", "program": "dft", "energy_above_hull_meV_per_atom": 0, "magnetic_order": "none"}, "notes_on_the_results": {"notes": ["The bands are r²SCAN's, corrected by a fit to HSE06's own levels at 50 k-points. Near the edges the fit misses a point that is left out of it by about 10 meV, on average.", "The bands have a gap of 5.81 eV, against a gap of 4.76 eV in r²SCAN with spin–orbit coupling.", "Within 0.3 eV of their top, the valence bands have maxima at the zone-boundary point k = (0.5, 0, 0) (one valley), at a point near k = (0.29, 0.26, −0.25) (4 valleys, 0.03 eV lower), at the zone-boundary point k = (0.5, 0, 0) (one valley, 0.03 eV lower), at the zone-boundary point k = (0, 0, 0.5) (one valley, shared by 2 bands, 0.05 eV lower) and further off at other points. Here k is in the reciprocal axes of the conventional cell. Valleys with a barrier of under 15 meV between them count as one. Where two bands cross, the interpolation can make the crossing look like a valley.", "The sums count the calculated bands' states within 1.2 eV of the band edges, with BoltzTraP2's limit on the Fermi function's argument (fd._FD_XMAX) set to 60. For the second set, our script finds the mean squared velocity at each energy in bins of 0.005 meV, on up to eight randomly shifted k-meshes.", "BoltzTraP2 interpolated the bands from 753 k-points that symmetry leaves distinct, and misses further points near the edges by about 2 meV. The crystal's lattice planes lie up to 8.1 Å apart, so each k-point near a band edge was put on a line of 12 across the zone, at right angles to those planes. As a check, the sums were repeated with lines of half as many, and with a Fourier series that is smoother from one line to the next, each time with other random shifts. That changes the given tables of Seebeck coefficients and conductivities by 4% or less, with a coefficient's size taken as at least 86 μV/K and at most 500.", "The highest power factor is sought among the dopings of 10¹⁷ to 10²¹ per cm³ that give the coefficient the carriers' own sign, and leave the Fermi level within 0.5 eV of the gap. At 300, 600 and 900 K it is still rising at one of those limits."]}, "run_times": {"this_property": ["r²SCAN+SOC single point with band energies, 8 runs (20 atoms, 36 k-points): from 13 s (bands at 8 k-points) to 53 s (bands at 76 k-points) on 16 vCPUs, summing to 4.4 min.", "Gaussian-process model of a hybrid's correction to the bands, 4 runs: 1 to 3 s each on 4 vCPUs (AMD EPYC), summing to 9 s.", "HSE06+SOC single point with band energies, 4 runs (20 atoms, 18 k-points, light settings): from 65 s (bands at 9 k-points) to 75 s (bands at 12 k-points) on 32 vCPUs (AMD EPYC), summing to 4.8 min.", "r²SCAN+SOC single point with band energies, 6 runs (20 atoms, 36 k-points): from 1.8 min to 3.3 min (both of those: bands at 84 k-points) on 16 vCPUs (Intel Xeon), summing to 15 min.", "BoltzTraP2, band interpolation and Boltzmann transport, 3 runs (20 atoms, 23 bands): from 48 s (753 irreducible k-points) to 52 s (411 irreducible k-points) on 4 vCPUs (Intel Xeon), summing to 2.5 min.", "BoltzTraP2, band interpolation and search for valleys (20 atoms, 23 bands, 253 irreducible k-points): 4 s on 4 vCPUs (Intel Xeon).", "Together these used 7.8 vCPU-hours."]}}